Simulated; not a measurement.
{"formula": "SiC", "crystal": "3C-SiC", "space_group": "F-43m", "property": "how much a point defect lowers the lattice thermal conductivity", "of": {"defect": "In on C's site", "site": "4c (0.25, 0.25, 0.25)", "charge": 1, "unpaired_electrons": 2, "guest's_distance_from_that_site_in_r²SCAN_Å": 0.06, "masses_amu": {"In": 114.8, "C": 12.0}, "1e20_per_cm3_as_percent_of_the_atoms": 0.1}, "series": ["Defects on C's site in 3C-SiC, at a charge of +1, as scatterers of heat", "In on C's site in 3C-SiC, at each charge, as a scatterer of heat", "In on C's site in different crystals, at a charge of +1, as a scatterer of heat"], "method": {"programs": "VASP 6.6.1 for the forces, phono3py 4.13 for three-phonon scattering and the Boltzmann equation, FourPhonon 1.3 for four-phonon scattering, and our own scripts for the sum over the three lowest branches, isotope scattering (by Tamura's formula), relaxations, force constants and T-matrix", "steps": ["The defect's spin and starting structure were taken from a separate search of ours in VASP, among several structures. By that search's energies in r²SCAN, set against HSE06's band edges, this is its stable charge for Fermi levels from 1.32 to 1.75 eV above the valence-band top, in a gap of 2.23 eV.", "It was relaxed in r²SCAN in supercells of 64 and 216 sites, and from r²SCAN's structure in HSE06 and in PBEsol in 64, each at that method's own lattice constants, in a uniform background charge, with its spin held. Since one k-point can distort a defect in the small supercell, r²SCAN relaxed it there with 4 symmetric ones, and the force that one alone then leaves was taken out of the other two methods' relaxations. Its distances and stretching constants are given for the large supercell in r²SCAN, and for the small one in the other two. ", "In each of those, force constants were calculated for the guest and its first neighbours, and for any far-moved or spin-bearing atoms and their neighbours, by moves of ±0.02 Å, with symmetry used for equivalent atoms. HSE06 and PBEsol take the change from the small supercell to the large one from r²SCAN. Further out, to about 8 Å, the change in the force constants comes from the defect's strain and the pure crystal's third-order constants.", "Each phonon's rate of scattering is the T-matrix's, which holds to all orders for one defect in an endless crystal (after Mingo and others, 2010). It's averaged over the defect's orientations, multiplied by the concentration, and added to the phonon's other rates. A rate that is given for a frequency is a weighted mean over the phonons within about 12% of it, each scaled to it as the fourth power (or within about 20% and as the square, for the pure crystal's). So near a sharp resonance it can be far from the rate at that very frequency. Mass and bonds interfere, so their separate parts don't add up to the whole. A resonance here is a frequency at which one scattering channel's phase shift rises through an odd multiple of π/2, where that channel scatters as strongly as it can. It may be sharp or very broad, and is counted only if the shift goes on by at least 0.1π before it falls back. The shifts are found with the crystal's spectrum smoothed over about 0.2% of its highest frequency, so a resonance that needs a sharper feature of that spectrum, such as a flat band's edge, isn't counted. In 200 tests on coarser grids of frequencies and wavevectors, 96% gave the same result within 3%. In the others the lowest resonance moved by up to 60%, or was found on only one grid.", "The pure crystal was relaxed in each method, at 0 K and with no thermal expansion. HSE06's was relaxed in r²SCAN with the hybrid's change in the forces and stress added, as found in a supercell of 64 atoms.", "Its harmonic force constants come from moving each atom by ±0.02 Å, in r²SCAN in a supercell of 216 atoms. HSE06's and PBEsol's are those, plus the method's own difference from r²SCAN in 64 atoms. Each supercell has one k-point, away from Γ, and a cutoff of 420 eV. The dipoles' long-range part has VASP's Born charges in PBEsol, and the electronic permittivity in r²SCAN from our DFT code. It's multiplied by 1.02 in HSE06 and 0.92 in PBEsol, as fitted to their distant force constants.", "Its third- and fourth-order constants were fitted to the forces in small, randomly shaken supercells, in r²SCAN and in PBEsol. HSE06 has no fit of its own. It takes r²SCAN's, with the third order multiplied by 1.02, the ratio of the two methods' cubic forces in one shaken supercell.", "The conductivity is the lattice's alone, with three-phonon, four-phonon and natural isotope scattering, and is a mean over directions unless one is named. Relaxation times were summed over a mesh of 29,791 wavevectors, except in the three lowest branches, which our own script summed over 6,000 distinct ones that crowd towards Γ. There the three- and four-phonon rates are interpolated, with the three-phonon ones near Γ calculated on meshes two and four times as fine. For longer waves than were calculated, both are taken to fall as the square of the frequency. What the full solution of the Boltzmann equation adds to the relaxation times' result was taken from a mesh of 9,261 wavevectors, and the tunnelling between branches was added."], "known_error": "This method missed our pass mark against measurements at 300 K. For 11 impurities that give few free carriers, r²SCAN's added thermal resistivity is typically off by a factor of 1.6, either way, where the mark was 1.5. The worst three are off by 2.5 to 3, and the conductivity itself typically by 22%. Of 21 pairs of their samples that differ clearly, 15 are in the right order. A twelfth impurity gave no result. It's much worse for dopants that give free carriers. For five in Si, 3C-SiC and GaN, the measured added resistivity is typically four times r²SCAN's, and can be far more, probably because the carriers' own scattering is left out. So these values aren't those of a crystal with that many free carriers. The change in the force constants is cut off beyond the nearest atoms, in every method alike. Against r²SCAN's own forces for a frozen sound wave, on ten dopants, that put the bonds' part of the scattering off by about 10% in the middle of the acoustic band, and by a typical factor of 1.5 (2.7 at worst) at the lowest frequencies tested, either way. Against published calculations of 12 defects, r²SCAN's added resistivity is within 40% for nine. For three shallow dopants it's about two to four times smaller than theirs, which we haven't explained."}, "results": {"r²SCAN": {"mean_conductivity_at_300_K_without_free_carriers_W_per_m_K": {"pure": 477, "1e17 per cm³": 472, "1e18 per cm³": 436, "1e19 per cm³": 302, "1e20 per cm³": 119, "1e21 per cm³": 29.3}, "defects_per_cm3_that_lower_it_by": {"a tenth": 1.2e+18, "half": 2.1e+19}, "with_1e20_defects_per_cm3": {"fall_at_300_K_percent": 75, "added_thermal_resistivity_at_300_K_m_K_per_kW": 6.3, "conductivity_at_300_K_with_part_of_the_scattering_W_per_m_K": {"the change of mass alone": 175, "the change of the bonds alone": 156}, "other_conductivities_W_per_m_K": {"at 200 K": {"pure": 921, "with_defects": 146}, "at 400 K": {"pure": 317, "with_defects": 102}, "at 600 K": {"pure": 190, "with_defects": 80.7}, "with boundaries that limit free paths to 20 nm, at 300 K": {"pure": 37.9, "with_defects": 25.7}, "with boundaries that limit free paths to 100 nm, at 300 K": {"pure": 115, "with_defects": 48.4}, "with boundaries that limit free paths to 1000 nm, at 300 K": {"pure": 282, "with_defects": 68.5}}, "below_which_half_of_the_heat_is_carried_by_relaxation_times_at_300_K": {"frequency_THz": {"pure": 5.7}, "free_path_nm": {"pure": 470}}, "mean_scattering_rates_of_phonons_at_300_K_per_ns": {"2 THz": {"by_the_defects": 5.3, "by_their_mass_alone": 1.1, "by_their_bonds_alone": 1.2, "in_the_pure_crystal": 1.9}, "3 THz": {"by_the_defects": 660, "by_their_mass_alone": 9.2, "by_their_bonds_alone": 9.4, "in_the_pure_crystal": 9.2}, "4 THz": {"by_the_defects": 170, "by_their_mass_alone": 68, "by_their_bonds_alone": 65, "in_the_pure_crystal": 8.1}, "6 THz": {"by_the_defects": 270, "by_their_mass_alone": 320, "by_their_bonds_alone": 330, "in_the_pure_crystal": 25}, "8 THz": {"by_the_defects": 220, "by_their_mass_alone": 84, "by_their_bonds_alone": 240, "in_the_pure_crystal": 28}, "12 THz": {"by_the_defects": 160, "by_their_mass_alone": 73, "by_their_bonds_alone": 140, "in_the_pure_crystal": 100}}}, "lowest_resonance": {"frequency_THz": 2.9}, "the_guest's_neighbours": [{"to": "1 Si", "distance_Å": 2.27, "stretching_constant_eV_per_Å2": 16.9}, {"to": "3 Si", "distance_Å": 2.33, "stretching_constant_eV_per_Å2": 11.4}], "C's_neighbours_in_the_pure_crystal": [{"to": "4 Si", "distance_Å": 1.89, "stretching_constant_eV_per_Å2": 10.0}], "principal_stiffnesses_against_moving_that_atom_alone_eV_per_Å2": {"In": [15.7, 15.7, 24.4], "C in the pure crystal": [25.4, 25.4, 25.4]}}, "HSE06": {"no_result": "By the symmetry of its structure in HSE06, some of the guest's principal stiffnesses should be equal, but they came out 49% apart. So the force constants that HSE06 takes from r²SCAN don't fit that structure, and no values are given."}, "PBEsol": {"no_result": "By the symmetry of its structure in PBEsol, some of the guest's principal stiffnesses should be equal, but they came out 41% apart. So the force constants that PBEsol takes from r²SCAN don't fit that structure, and no values are given."}}, "agreement": "Fewer than two methods gave a result, so there's nothing to compare.", "structure": {"host": {"cell_in_Å": {"r²SCAN": {"a": 4.354}, "HSE06": {"a": 4.344}, "PBEsol": {"a": 4.358}}, "sites_in_r²SCAN": [["Si", "4a", 0.0, 0.0, 0.0], ["C", "4c", 0.25, 0.25, 0.25]], "starting_structure": "a measured one from the Crystallography Open Database"}, "the_guest's_place_in_r²SCAN_as_fractions_of_the_cell": [0.258, 0.258, 0.242], "nearby_atoms_in_r²SCAN_in_Å_from_the_guest_with_x_along_a_and_y_in_the_plane_of_a_and_b": [["In", 0.0, 0.0, 0.0], ["Si", 1.31, 1.31, -1.31], ["Si", -1.39, -1.39, -1.27], ["Si", 1.27, -1.39, 1.39], ["Si", -1.39, 1.27, 1.39], ["C", -2.27, -0.03, -2.19], ["C", 2.19, -0.03, 2.27], ["C", 2.19, -2.27, 0.03], ["C", -0.03, -2.27, -2.19], ["C", -2.27, 2.19, 0.03], ["C", -0.03, 2.19, 2.27], ["C", 2.24, 2.24, 0.03], ["C", -0.03, 2.24, -2.24], ["C", 2.24, -0.03, -2.24], ["C", -2.3, -2.3, 0.05], ["C", -0.05, -2.3, 2.3], ["C", -2.3, -0.05, 2.3]]}, "notes": {"on all the methods": ["These values are for this defect alone, spread at random, with no clusters or precipitates. The higher concentrations may be far more than the crystal can dissolve.", "A charged defect comes with free carriers or with other defects that balance its charge, and their own scattering is left out, as is any heat that carriers conduct. For a shallow dopant, the free carriers can scatter more than the dopant does.", "The charge's pull on the ions is included only within the supercell. In 16 tests in r²SCAN, carrying it on to 11 Å by Coulomb's law typically raised the added resistivity by about 10% (from −4 to +21%), so it's probably a little low here, unless other charges screen that pull. The rates at the lowest frequencies typically rose by half, and at most nearly threefold, while some others fell. In 56 more tests it moved the lowest resonance by over 10% in about a tenth, and at most by a factor of two.", "Scattering by the defect's spin, or by its hopping between equivalent distortions, is left out.", "Spin–orbit coupling is left out.", "In r²SCAN, the added resistivity at 1e20 per cm³ changes by 8.9% without the finest mesh of wavevectors, by relaxation times.", "The pure crystal's own force constants and scattering rates were calculated once beforehand, in 93 core-hours, which the runs below leave out.", "VASP prints its BRMIX warning once in a charged cell's first, rough run, since that starts from neutral atoms' density. That one is harmless."]}, "run_times": ["r²SCAN relaxation in VASP, 2 runs (64 to 216 atoms): 756 to 1,289 s each on 32 vCPUs (AMD EPYC).", "r²SCAN relaxation in VASP (64 atoms): 162 s on 16 vCPUs (AMD EPYC).", "r²SCAN force constants in VASP (64 atoms): 1,093 s on 16 vCPUs (AMD EPYC).", "the change in the force constants, and the supercell's stability, 4 runs: 1 to 2 s each on 4 vCPUs (AMD EPYC, Intel Xeon).", "r²SCAN force constants in VASP, 6 runs (216 atoms): 1,898 to 3,667 s each on 32 vCPUs (AMD EPYC, Intel Xeon).", "the T-matrix, and the Boltzmann equation in phono3py, 3 runs: 324 to 473 s each on 16 vCPUs (AMD EPYC, Intel Xeon).", "the scattering's phase shifts, for any resonances, 3 runs: 90 to 95 s each on 16 vCPUs (AMD EPYC, Intel Xeon).", "HSE06 relaxation in VASP (64 atoms): 542 s on 16 vCPUs (Intel Xeon).", "HSE06 single point, with the orbitals' phases, in VASP (64 atoms): 187 s on 16 vCPUs (Intel Xeon).", "HSE06 force constants in VASP, 2 runs (64 atoms): 1,780 to 1,823 s each on 16 vCPUs (AMD EPYC, Intel Xeon).", "PBEsol relaxation in VASP (64 atoms): 232 s on 16 vCPUs (Intel Xeon).", "PBEsol force constants in VASP (64 atoms): 607 s on 16 vCPUs (AMD EPYC)."]}